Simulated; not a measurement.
{"formula": "BaAg6Bi2", "space_group": "P4/mmm", "property": "electric field gradients and quadrupole couplings", "method": {"name": "r²SCAN+rVV10", "program": "dft", "known_error": "In our tests on 74 crystals, 83 quadrupole couplings of various elements lay typically 10% from the measured ones, and within 25% four times in five, though small ones can be far off."}, "notes": ["The gradients are for atoms at rest. Vzz is the tensor's principal value of largest size. A coupling is the size of eQVzz/h, for the isotope's tabulated quadrupole moment Q (Stone, IAEA, INDC(NDS)-0833, 2021, and for Bi arXiv:2503.19488). A site's number counts its element's sites in the structure's order. The gradients are calculated with harder PAW data than usual, which can change the gradients at elements other than Bi by about a tenth.", "Spin–orbit coupling is left out, which can move the gradients at and beside Bi. In our tests it moved some heavy elements' by next to nothing, and Bi's in Bi₂Se₃ by over half."], "caution": "Some of these results are doubtful; see the notes after them.", "structure": {"cell": {"a": 4.712, "c": 9.734}, "sites": [["Ba", "1a", 0, 0, 0], ["Ag", "1b", 0, 0, 0.5], ["Ag", "1d", 0.5, 0.5, 0.5], ["Ag", "4i", 0, 0.5, 0.3403], ["Bi", "2h", 0.5, 0.5, 0.1687]], "relaxed_in": "r²SCAN+rVV10", "starting_structure": "a calculated one from the Alexandria database"}, "values": {"sites": {"Ba": {"Vzz_1e21_V_per_m2": 1.52, "asymmetry": 0.0, "isotope": "137Ba", "quadrupole_coupling_size_MHz": 8.7, "highest_NQR_line_MHz": 4.35}, "Ag1": {"Vzz_1e21_V_per_m2": 6.0, "asymmetry": 0.0}, "Ag2": {"Vzz_1e21_V_per_m2": 0.25, "asymmetry": 0.0}, "Ag3": {"Vzz_1e21_V_per_m2": 6.49, "asymmetry": 0.41}, "Bi": {"Vzz_1e21_V_per_m2": 54.5, "asymmetry": 0.0, "Vzz_axis": "along c (towards a neighbouring Ag)", "isotope": "209Bi", "quadrupole_coupling_size_MHz": 557, "highest_NQR_line_MHz": 92.8}}}, "ground_state": {"method": "r²SCAN+rVV10", "program": "dft", "energy_above_hull_meV_per_atom": 66, "magnetic_order": "none"}, "notes_on_the_results": {"notes": ["By Löwdin's projections, Bi's p orbital along the axis of Vzz holds 1.11 electrons, and the two across it 1.36 each on average. These counts move charge from anions to cations, so they compare only between sites with like neighbours, and to about 0.03 electron. In our tests such counts followed large changes of a gradient, but not always those of about 10%.", "At Ba, Ag1, Ag2 and Ag3, a coarser mesh of k-points may change the gradient by up to a quarter, or by 0.04 × 10²¹ V/m² where it is small."]}, "run_times": {"this_property": ["r²SCAN+rVV10 single point with electric field gradients, 2 runs (9 atoms, 800 eV cutoff): 32 s (968 k-points) and 49 s (1,960 k-points) on 16 vCPUs (AMD EPYC).", "r²SCAN+rVV10 single point (9 atoms, 432 k-points): 37 s on 4 vCPUs (AMD EPYC).", "Together these used 24 vCPU-minutes."]}}